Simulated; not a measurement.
{"film": "amorphous Ga–Zn oxide (Ga:Zn = 1:2)", "defect": "none", "method": "Plane-wave PAW DFT in VASP 6.6.1, with the potentials In_d, Ga_d_GW, Zn, O and H, at 450 eV, in a periodic amorphous cell of about 72 metal atoms, made self-consistent at the one k-point (¼, ¼, ¼). Each run begins with a rough one in PBEsol, which in a charged cell gives a BRMIX warning, as it starts from neutral atoms. Every run is a single point at a structure that r²SCAN relaxed in our DFT code, in a cell that a learned potential had quenched. The O K edge is the absorption of X-rays by one O's 1s electron, in the dipole approximation, as the mean of three polarisations. The cell is made self-consistent, without spin, with a whole 1s electron or half of one taken from that O and from the cell, in the meta-GGA r²SCAN or LAK. With that density held, the empty levels are found at four special k-points. A line's energy is its level, plus the cost in total energy of the whole hole in the same functional, plus one constant for each method, which puts crystalline ZnO's highest peak at 537.6 eV, the median of seven published spectra, which span 1.1 eV. Lines are Gaussians, 1 eV wide at half height, and there are no vibrations or excitations of a second electron. Everything is for 528 to 548 eV. The edge is where the cross-section first reaches 0.25 Mb, the mean energy is weighted by it, and a peak is a maximum that stands out by 3% of the highest. An initial-state shift is the depth of r²SCAN's 1s level with no hole, less the mean in the perfect cell. The O were drawn at random. In, Ga and Zn count as bonded to O within 2.65, 2.35 and 2.5 Å, and to H within 2.45, 2.2 and 2.25, and H to O within 1.3.", "film's_making": "The film is modelled by 7 cubic, periodic and stoichiometric cells of 156 atoms, with no surface and no hydrogen of their own. A learned potential cooled each from a melt, at 30 K/ps from 1,900 to 700 K, at no pressure. Most compositions were cooled more slowly, but those like this one then tend to crystallise. 1 more of this film's cells was dropped for beginning to crystallise. r²SCAN relaxed the cells to zero pressure, though a cube keeps a shear stress of about 1 GPa, and aged them: it put a vacancy (neutral, and +2) or a proton at each O, or a hydride beside each metal atom, relaxed, undid that and relaxed again, and kept any form that was over 0.04 eV lower with no O–O or metal–metal bond. A wider search can still find lower ones. A sputtered or ALD film isn't made so, and its structure may differ.", "known_errors": "At three sites in r²SCAN with a whole hole, a 3×3×3 mesh in place of the four k-points changed the cross-section by 1% on average, and moved the edge and peaks by at most 0.1 eV, though a faint peak can come or go. No larger cell was tried, and no second code has repeated a spectrum.", "lab_check": "Six measured peaks of crystalline β-Ga₂O₃, In₂O₃ and Mg(OH)₂ were compared with our nearest ones. On the scale that we had fixed beforehand, from the highest peaks of ZnO and MgO, r²SCAN's with a whole hole were 1.0 eV off on average, or 30% of the peaks' spacing, which misses our bar of 15%. That matched different peaks of MgO, so after seeing the spectra we set the scale here on ZnO alone. On it the miss is 0.5 eV (15%) with a whole hole in either functional, which is no fresh test. Half a hole does as well on the oxides, but gives no separate first peak in the hydroxide. The heights weren't checked, and we found no measured spectrum of a film like these or of a defect.", "series": "O K edges: perfect cells of amorphous Ga–Zn oxide (Ga:Zn = 1:2)", "cell": {"name": "cell 1", "atoms": "Ga24 Zn48 O84", "side_Å": 12.56, "film's_density_g/cm³": 5.14}, "atoms": [{"O": "atom 98", "neighbours_(and_how_many_O_each_metal_has)": "Ga at 1.87 Å (4 O), Zn at 1.95 Å (4 O), Zn at 2.01 Å (4 O), Zn at 2.05 Å (4 O)", "initial-state_shift_in_r²SCAN_eV": 0.46, "cross-section_in_Mb_at_every_0.5_eV_from_528_eV": {"r²SCAN, whole hole": "0.00 0.00 0.00 0.00 0.00 0.00 0.00 0.01 0.04 0.13 0.29 0.59 0.87 0.96 1.03 1.07 1.12 1.16 1.17 1.22 1.12 0.94 0.72 0.54 0.46 0.42 0.35 0.36 0.40 0.39 0.37 0.35 0.36 0.37 0.34 0.31 0.29 0.28 0.28 0.29 0.27"}, "peaks_in_eV_(and_Mb)": {"r²SCAN, whole hole": "537.5 (1.22), 542.1 (0.40)", "r²SCAN, half a hole": "538.2 (1.46), 541.8 (0.54)", "LAK, whole hole": "537.4 (1.17), 542.1 (0.40)"}, "edge_eV": {"r²SCAN, whole hole": 532.9, "r²SCAN, half a hole": 532.86, "LAK, whole hole": 532.76}, "mean_energy_eV": {"r²SCAN, whole hole": 538.57, "r²SCAN, half a hole": 539.01, "LAK, whole hole": 538.5}}, {"O": "atom 133", "neighbours_(and_how_many_O_each_metal_has)": "Ga at 1.81 Å (4 O), Zn at 1.92 Å (4 O), Zn at 1.94 Å (4 O)", "initial-state_shift_in_r²SCAN_eV": -0.76, "cross-section_in_Mb_at_every_0.5_eV_from_528_eV": {"r²SCAN, whole hole": "0.00 0.00 0.00 0.00 0.00 0.02 0.05 0.10 0.17 0.33 0.60 0.81 0.91 0.89 0.87 0.88 0.76 0.74 0.85 0.84 0.72 0.63 0.54 0.49 0.48 0.50 0.55 0.59 0.62 0.63 0.57 0.46 0.38 0.35 0.33 0.33 0.35 0.38 0.42 0.44 0.42"}, "peaks_in_eV_(and_Mb)": {"r²SCAN, whole hole": "534.1 (0.92), 537.2 (0.87), 542.4 (0.63)", "r²SCAN, half a hole": "535.2 (0.92), 537.2 (1.09), 542.3 (0.80)", "LAK, whole hole": "534.0 (0.88), 535.2 (0.86), 537.1 (0.83), 542.2 (0.60)"}, "edge_eV": {"r²SCAN, whole hole": 532.3, "r²SCAN, half a hole": 532.23, "LAK, whole hole": 532.18}, "mean_energy_eV": {"r²SCAN, whole hole": 538.94, "r²SCAN, half a hole": 539.27, "LAK, whole hole": 538.86}}, {"O": "atom 136", "neighbours_(and_how_many_O_each_metal_has)": "Ga at 1.84 Å (4 O), Ga at 1.92 Å (4 O), Zn at 1.97 Å (4 O), Zn at 2.42 Å (5 O)", "initial-state_shift_in_r²SCAN_eV": 0.31, "cross-section_in_Mb_at_every_0.5_eV_from_528_eV": {"r²SCAN, whole hole": "0.00 0.00 0.00 0.00 0.00 0.00 0.00 0.02 0.06 0.15 0.35 0.59 0.91 1.28 1.42 1.34 1.09 0.87 0.78 0.77 0.74 0.60 0.50 0.47 0.45 0.46 0.51 0.56 0.56 0.49 0.41 0.38 0.40 0.43 0.39 0.35 0.34 0.37 0.38 0.35 0.33"}, "peaks_in_eV_(and_Mb)": {"r²SCAN, whole hole": "535.0 (1.42), 541.7 (0.57), 544.5 (0.43)", "r²SCAN, half a hole": "535.5 (1.43), 541.5 (0.71)", "LAK, whole hole": "535.0 (1.37), 541.7 (0.54), 546.8 (0.37)"}, "edge_eV": {"r²SCAN, whole hole": 532.77, "r²SCAN, half a hole": 532.81, "LAK, whole hole": 532.69}, "mean_energy_eV": {"r²SCAN, whole hole": 538.76, "r²SCAN, half a hole": 539.14, "LAK, whole hole": 538.72}}, {"O": "atom 147", "neighbours_(and_how_many_O_each_metal_has)": "Ga at 1.83 Å (4 O), Ga at 1.83 Å (4 O), Ga at 2.08 Å (5 O)", "initial-state_shift_in_r²SCAN_eV": 0.09, "cross-section_in_Mb_at_every_0.5_eV_from_528_eV": {"r²SCAN, whole hole": "0.00 0.00 0.00 0.00 0.00 0.00 0.02 0.07 0.13 0.24 0.40 0.59 0.84 1.09 1.15 1.06 0.98 0.89 0.72 0.61 0.64 0.70 0.65 0.56 0.56 0.56 0.58 0.67 0.68 0.61 0.47 0.36 0.31 0.31 0.32 0.34 0.34 0.29 0.26 0.26 0.30"}, "peaks_in_eV_(and_Mb)": {"r²SCAN, whole hole": "534.8 (1.15), 538.6 (0.70), 541.8 (0.69), 545.7 (0.35)", "r²SCAN, half a hole": "536.4 (1.08), 538.2 (0.85), 541.9 (0.90), 545.4 (0.43)", "LAK, whole hole": "534.8 (1.15), 538.6 (0.68), 541.9 (0.65)"}, "edge_eV": {"r²SCAN, whole hole": 532.54, "r²SCAN, half a hole": 532.61, "LAK, whole hole": 532.48}, "mean_energy_eV": {"r²SCAN, whole hole": 538.73, "r²SCAN, half a hole": 539.15, "LAK, whole hole": 538.67}}, {"O": "atom 122", "neighbours_(and_how_many_O_each_metal_has)": "Zn at 1.93 Å (4 O), Zn at 1.95 Å (4 O), Zn at 2.00 Å (4 O), Zn at 2.13 Å (4 O)", "initial-state_shift_in_r²SCAN_eV": 0.11, "cross-section_in_Mb_at_every_0.5_eV_from_528_eV": {"r²SCAN, whole hole": "0.00 0.00 0.00 0.00 0.00 0.00 0.02 0.07 0.21 0.48 0.75 0.98 1.08 0.98 0.87 0.87 0.86 0.85 0.89 0.85 0.69 0.60 0.61 0.60 0.53 0.44 0.38 0.38 0.44 0.47 0.43 0.39 0.35 0.34 0.35 0.33 0.29 0.29 0.30 0.31 0.37"}, "peaks_in_eV_(and_Mb)": {"r²SCAN, whole hole": "533.9 (1.08), 537.1 (0.90), 542.4 (0.47)", "r²SCAN, half a hole": "535.2 (1.02), 537.0 (1.07), 542.0 (0.61)", "LAK, whole hole": "533.6 (1.03), 537.0 (0.88), 542.3 (0.46)"}, "edge_eV": {"r²SCAN, whole hole": 532.09, "r²SCAN, half a hole": 531.92, "LAK, whole hole": 531.9}, "mean_energy_eV": {"r²SCAN, whole hole": 538.37, "r²SCAN, half a hole": 538.65, "LAK, whole hole": 538.28}}, {"O": "atom 135", "neighbours_(and_how_many_O_each_metal_has)": "Ga at 1.84 Å (4 O), Ga at 1.84 Å (4 O), Zn at 1.96 Å (4 O)", "initial-state_shift_in_r²SCAN_eV": 0.05, "cross-section_in_Mb_at_every_0.5_eV_from_528_eV": {"r²SCAN, whole hole": "0.00 0.00 0.00 0.00 0.00 0.00 0.00 0.02 0.06 0.16 0.31 0.50 0.72 0.92 1.08 1.18 1.26 1.13 1.04 1.00 0.92 0.76 0.61 0.51 0.48 0.50 0.49 0.43 0.40 0.38 0.37 0.35 0.32 0.31 0.31 0.31 0.30 0.34 0.38 0.38 0.39"}, "peaks_in_eV_(and_Mb)": {"r²SCAN, whole hole": "535.9 (1.26)", "r²SCAN, half a hole": "537.6 (1.38)", "LAK, whole hole": "535.7 (1.19)"}, "edge_eV": {"r²SCAN, whole hole": 532.8, "r²SCAN, half a hole": 532.95, "LAK, whole hole": 532.69}, "mean_energy_eV": {"r²SCAN, whole hole": 538.74, "r²SCAN, half a hole": 539.19, "LAK, whole hole": 538.68}}, {"O": "atom 132", "neighbours_(and_how_many_O_each_metal_has)": "Ga at 1.89 Å (4 O), Ga at 1.90 Å (5 O), Zn at 2.01 Å (4 O), Zn at 2.45 Å (5 O)", "initial-state_shift_in_r²SCAN_eV": 0.01, "cross-section_in_Mb_at_every_0.5_eV_from_528_eV": {"r²SCAN, whole hole": "0.00 0.00 0.00 0.00 0.00 0.00 0.01 0.03 0.11 0.27 0.48 0.72 1.01 1.08 0.98 0.88 0.79 0.76 0.74 0.72 0.81 0.86 0.81 0.77 0.74 0.76 0.76 0.65 0.57 0.50 0.43 0.32 0.26 0.27 0.30 0.31 0.28 0.26 0.28 0.31 0.34"}, "peaks_in_eV_(and_Mb)": {"r²SCAN, whole hole": "534.3 (1.09), 538.4 (0.87), 540.8 (0.78), 545.3 (0.31)", "r²SCAN, half a hole": "534.9 (0.99), 540.4 (0.99), 544.8 (0.40)", "LAK, whole hole": "534.3 (1.02), 538.3 (0.84), 545.3 (0.31)"}, "edge_eV": {"r²SCAN, whole hole": 532.45, "r²SCAN, half a hole": 532.45, "LAK, whole hole": 532.34}, "mean_energy_eV": {"r²SCAN, whole hole": 538.71, "r²SCAN, half a hole": 539.14, "LAK, whole hole": 538.69}}, {"O": "atom 89", "neighbours_(and_how_many_O_each_metal_has)": "Ga at 1.87 Å (4 O), Zn at 1.97 Å (4 O), Zn at 2.00 Å (4 O), Zn at 2.17 Å (4 O)", "initial-state_shift_in_r²SCAN_eV": 0.67, "cross-section_in_Mb_at_every_0.5_eV_from_528_eV": {"r²SCAN, whole hole": "0.00 0.00 0.00 0.00 0.00 0.00 0.01 0.03 0.09 0.22 0.48 0.88 1.30 1.30 1.11 1.03 0.95 0.86 0.77 0.65 0.59 0.66 0.63 0.54 0.49 0.45 0.44 0.44 0.47 0.49 0.51 0.51 0.47 0.42 0.38 0.35 0.36 0.35 0.33 0.33 0.31"}, "peaks_in_eV_(and_Mb)": {"r²SCAN, whole hole": "534.2 (1.36), 538.7 (0.67), 543.3 (0.51)", "r²SCAN, half a hole": "534.9 (1.31), 538.4 (0.89), 542.9 (0.65)", "LAK, whole hole": "534.1 (1.24), 538.6 (0.64), 543.3 (0.49)"}, "edge_eV": {"r²SCAN, whole hole": 532.58, "r²SCAN, half a hole": 532.45, "LAK, whole hole": 532.43}, "mean_energy_eV": {"r²SCAN, whole hole": 538.65, "r²SCAN, half a hole": 538.96, "LAK, whole hole": 538.57}}], "mean_spectrum_of_those_atoms": {"cross-section_in_Mb_at_every_0.5_eV_from_528_eV": {"r²SCAN, whole hole": "0.00 0.00 0.00 0.00 0.00 0.00 0.01 0.04 0.11 0.25 0.46 0.71 0.95 1.06 1.06 1.04 0.98 0.91 0.87 0.83 0.78 0.72 0.64 0.56 0.52 0.51 0.51 0.51 0.52 0.50 0.44 0.39 0.36 0.35 0.34 0.33 0.32 0.32 0.33 0.33 0.34", "r²SCAN, half a hole": "0.00 0.00 0.00 0.00 0.00 0.01 0.03 0.07 0.15 0.26 0.39 0.57 0.76 0.91 1.02 1.06 1.05 1.06 1.06 1.04 1.03 0.95 0.82 0.73 0.69 0.67 0.66 0.67 0.68 0.64 0.56 0.49 0.45 0.43 0.41 0.39 0.38 0.38 0.38 0.38 0.39", "LAK, whole hole": "0.00 0.00 0.00 0.00 0.00 0.00 0.02 0.06 0.14 0.29 0.51 0.74 0.93 1.02 1.05 1.01 0.93 0.86 0.83 0.80 0.75 0.68 0.59 0.53 0.49 0.48 0.48 0.49 0.51 0.48 0.43 0.38 0.35 0.34 0.33 0.32 0.31 0.31 0.32 0.33 0.34"}, "peaks_in_eV_(and_Mb)": {"r²SCAN, whole hole": "534.7 (1.07)", "r²SCAN, half a hole": "536.7 (1.06)", "LAK, whole hole": "535.0 (1.05)"}, "edge_eV": {"r²SCAN, whole hole": 532.51, "r²SCAN, half a hole": 532.47, "LAK, whole hole": 532.38}, "mean_energy_eV": {"r²SCAN, whole hole": 538.68, "r²SCAN, half a hole": 539.06, "LAK, whole hole": 538.62}}, "run_times": ["r²SCAN ground state, with core levels and field gradients, in VASP (156 atoms): 458 s on 16 vCPUs (AMD EPYC).", "r²SCAN single point with a core hole, and its absorption at that density, in VASP, 8 runs (156 atoms): 1,154 to 3,627 s each on 16 vCPUs (AMD EPYC, Intel Xeon).", "r²SCAN single point with half a core hole, and its absorption at that density, in VASP, 8 runs (156 atoms): 1,011 to 2,389 s each on 16 vCPUs (AMD EPYC, Intel Xeon).", "LAK single point with a core hole, and its absorption at that density, in VASP, 8 runs (156 atoms): 1,150 to 2,723 s each on 16 vCPUs (AMD EPYC, Intel Xeon).", "LAK ground state, with core levels and field gradients, in VASP (156 atoms): 1,001 s on 16 vCPUs (AMD EPYC)."]}